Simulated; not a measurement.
{"formula": "AgCr2Te4", "space_group": "Fd-3m", "property": "pair of antisites", "of": {"defect": "Ag and Cr on each other's sites", "charge": 0}, "method": {"name": "r²SCAN+rVV10 supercell, relaxed in a fixed cell", "program": "dft", "known_error": "It wasn't checked against measurement; in our tests larger cells changed it by up to 0.52 eV, and may change it by more where the two atoms aren't neighbours or leave their sites."}, "notes": ["Two nearby atoms of unlike elements, from among Ag, Cr and Te, were exchanged in a ferromagnetic supercell of 56 atoms that repeats every 11.4 Å, and all atoms were relaxed in the fixed cell.", "The values leave out spin–orbit coupling.", "The remaining notes are on the crystal's structure and ground state.", "r²SCAN+rVV10 can give a metal moments that are too large, or that the real one lacks, and can choose the wrong order."], "structure": {"origin_choice": 2, "cell": {"a": 11.422}, "sites": [["Ag", "8a", 0.125, 0.125, 0.125], ["Cr", "16d", 0.5, 0.5, 0.5], ["Te", "32e", 0.2618, 0.2618, 0.2618]], "relaxed_in": "r²SCAN+rVV10", "starting_structure": "a measured one from the Crystallography Open Database"}, "values": {"energy_to_exchange_two_nearby_atoms_eV": 1.44}, "ground_state": {"method": "r²SCAN+rVV10", "program": "dft", "energy_above_hull_meV_per_atom": 0, "magnetic_order": "ferromagnetic"}, "notes_on_the_results": {"notes": ["The cheapest pair is Ag–Cr (4.74 Å), whose exchange takes 1.44 eV.", "The mean distance to the atoms that were nearest to each site goes from 2.71 to 2.62 Å with Cr on Ag's site (4 Te) and from 2.73 to 2.85 Å with Ag on Cr's site (6 Te, which end at 2.80 to 2.97 Å).", "The exchanged atoms' moments: Cr +3.5 μB, against +3.1 on its own site. Each is counted in a sphere whose size follows the atom's shortest bond, so part of a change can come from that. It changes the crystal's net moment by +0.65 μB.", "A learned potential (PET-OMat) gave DFT its first guesses, and found no other low minimum by pushing the atoms around this pair, leaving aside any in which it goes back. Also relaxed: Cr–Te (2.73 Å), 2.26 eV higher; Cr–Te (5.03 Å) from a pushed guess, 2.93 eV higher; Cr–Te (4.71 Å), 3.46 eV higher; Cr–Te (5.03 Å) from its first guess, 3.49 eV higher. Part of that comparison is only on the relaxation's coarser k-points. A further pair was relaxed only with that potential, which puts Ag–Te (2.71 Å) higher, though it can misrank them.", "The remaining notes are on the crystal's structure and ground state.", "Spin–orbit coupling takes the ground state's density of states at the Fermi level from 0.37 to 0.29 per eV per atom."]}, "run_times": {"this_property": ["The learned potential PET-OMat, relaxations of a supercell with an antisite pair, 2 runs (56 atoms): 51 s (3 defect positions) and 63 s (2 defect positions) on 16 vCPUs (AMD EPYC).", "r²SCAN+rVV10 relaxation in a fixed cell, 7 runs (56 atoms, 3×3×3 k-mesh, spin-polarised): from 2.3 min (5 steps) to 5.3 min (14 steps) on 16 vCPUs (AMD EPYC), summing to 22 min.", "r²SCAN+rVV10 single point, 10 runs (spin-polarised): from 15 s (14 atoms, 500 k-points) to 8.1 min (56 atoms, 5×5×5 k-mesh) on 16 vCPUs (AMD EPYC), summing to 28 min.", "r²SCAN+rVV10 single point (14 atoms, 108 k-points, spin-polarised): 23 s on 4 vCPUs (AMD EPYC).", "Together these used 14 vCPU-hours.", "Its runs, timed or not, include those on the perfect crystal."]}}